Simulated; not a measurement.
{"formula": "Y3Sc2", "space_group": "R-3m", "property": "magnetic ordering temperature, exchange couplings and magnons", "method": {"name": "r²SCAN linear response, with a classical Monte Carlo", "program": "The DFT code and UppASD 6.0.2"}, "notes": ["The spins are turned slightly, with all the electrons free to relax, and the energy is mapped on E = −Σ J e·e over pairs of unit vectors, so a positive J favours parallel spins.", "The response is on a k-mesh of 400 points, with 112 empty bands and a smearing of 0.1 eV.", "The Curie–Weiss temperature is much rougher than an ordering temperature, and can have the wrong sign where couplings compete.", "A coupling's neighbours are the number of such pairs that an atom of its first site has, on average.", "The remaining notes are on the crystal's structure and ground state.", "A non-collinear magnetic order, of which none was calculated, may be lower.", "r²SCAN can give a metal moments that are too large, or that the real one lacks, and can choose the wrong order."], "caution": "Some of these results are doubtful; see the notes after them.", "structure": {"cell": {"a": 3.502, "c": 42.703}, "sites": [["Y", "3a", 0, 0, 0], ["Y", "6c", 0, 0, 0.2021], ["Sc", "6c", 0, 0, 0.3991]], "relaxed_in": "r²SCAN", "starting_structure": "a calculated one from the Alexandria database"}, "values": {"neel_temperature_K": 501, "mean_field_temperature_K": 632, "curie_weiss_temperature_K": 394, "model_keeps_the_order": true, "magnon_bandwidth_meV": 441, "mean_spins_with_what_they_induce_μB": {"Sc": 1.12}, "chief_couplings": [{"pair": "Sc–Sc", "distance_Å": 3.5, "neighbours": 6, "spins": "parallel", "J_meV": 20.0}, {"pair": "Sc–Sc", "distance_Å": 6.07, "neighbours": 6, "spins": "parallel", "J_meV": -2.6}, {"pair": "Sc–Sc", "distance_Å": 6.92, "neighbours": 3, "spins": "opposed", "J_meV": -10.8}, {"pair": "Sc–Sc", "distance_Å": 7.75, "neighbours": 6, "spins": "opposed", "J_meV": -2.4}, {"pair": "Sc–Sc", "distance_Å": 9.2, "neighbours": 6, "spins": "opposed", "J_meV": 3.4}, {"pair": "Sc–Sc", "distance_Å": 9.26, "neighbours": 12, "spins": "parallel", "J_meV": 1.1}, {"pair": "Sc–Sc", "distance_Å": 9.3, "neighbours": 6, "spins": "parallel", "J_meV": 1.4}, {"pair": "Sc–Sc", "distance_Å": 10.54, "neighbours": 3, "spins": "parallel", "J_meV": 3.7}, {"pair": "Sc–Sc", "distance_Å": 10.54, "neighbours": 3, "spins": "parallel", "J_meV": 0.1}]}, "ground_state": {"method": "r²SCAN", "program": "dft", "energy_above_hull_meV_per_atom": 88, "magnetic_order": "antiferromagnetic"}, "notes_on_the_results": {"notes": ["In this calculation it is a metal.", "All of one atom's couplings add up to: Sc +163 meV. In such a sum each counts as positive where it favours this order. The model fades them out between 7 and 14 Å, and each sum is of the faded ones, though the chief couplings are given whole. In the model, parallel spins lie 31 meV per spin above this order, with the structure held.", "In the model this order is stable against every small turn, so no spiral, canting or other order lies lower.", "Moments this small change their size as they turn, which the model leaves out, so the temperatures may be wrong by a factor of two or more.", "The magnons are from linear spin-wave theory without anisotropy, and long waves travel at 62 km/s. But the long waves depend too much on distant couplings for that to be given as a value. The higher magnons would be broadened by the electrons' spin flips. The model holds these small moments at a fixed size, so its magnons may be far off.", "The remaining notes are on the crystal's structure and ground state.", "Another structure of this formula, one from Alexandria in space group C2/c, lies 49 meV per atom below the crystal."]}, "run_times": {"this_property": ["r²SCAN single point (10 atoms, 64 k-points, spin-polarised, light settings): 24 s on 4 vCPUs (Intel Xeon).", "r²SCAN single point with exchange couplings (10 atoms, 400 k-points, spin-polarised): 64 min on 32 vCPUs (Intel Xeon).", "UppASD, classical Heisenberg Monte Carlo temperature scan with the model's ground state and spin waves (4 spins and 278 couplings per cell, supercells of some thousands of spins): 57 s on 16 vCPUs (AMD EPYC).", "Together these used 35 vCPU-hours."]}}